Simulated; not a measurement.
{"formula": "ScGa2", "space_group": "Imma", "property": "Raman spectrum", "method": {"name": "harmonic modes at Γ, from force constants by perturbation theory in r²SCAN", "program": "The DFT code, with our own scripts for the modes and their symmetries", "known_error": "In our tests on 8 metals, half of 23 measured Raman lines were met within 2.1%, but three were 13 to 15% off."}, "notes": ["The lines' areas aren't calculated.", "The k-points can move a metal's low modes far: in our tests a denser mesh raised one by half in one metal, and made a large imaginary one real in another."], "caution": "Some of these results are doubtful; see the notes after them.", "structure": {"cell": {"a": 4.086, "b": 6.6, "c": 7.868}, "sites": [["Sc", "4e", 0, 0.25, 0.0596], ["Ga", "8h", 0, 0.0466, 0.6588]], "relaxed_in": "r²SCAN", "starting_structure": "a measured one from the Crystallography Open Database"}, "values": {"lines_allowed_by_symmetry": 9, "strongest_line_cm-1": null, "strongest_line_percent_of_area": null, "strongest_line_efficiency_1e-9_per_cm_per_sr": null, "total_efficiency_1e-9_per_cm_per_sr": null, "lines": [{"frequency_cm-1": 84, "symmetry": "B3g", "kinetic_energy_and_motion": "Ga 100%"}, {"frequency_cm-1": 98, "symmetry": "B1g", "kinetic_energy_and_motion": "Ga 100%"}, {"frequency_cm-1": 110, "symmetry": "Ag", "kinetic_energy_and_motion": "Ga 54%, Sc 46%"}, {"frequency_cm-1": 156, "symmetry": "B3g", "kinetic_energy_and_motion": "Ga 88%"}, {"frequency_cm-1": 199, "symmetry": "B2g", "kinetic_energy_and_motion": "Sc 97%"}, {"frequency_cm-1": 200, "symmetry": "Ag", "kinetic_energy_and_motion": "Ga 59%, Sc 41%"}, {"frequency_cm-1": 228, "symmetry": "Ag", "kinetic_energy_and_motion": "Ga 87%"}, {"frequency_cm-1": 239, "symmetry": "B2g", "kinetic_energy_and_motion": "Ga 97%"}, {"frequency_cm-1": 239, "symmetry": "B3g", "kinetic_energy_and_motion": "Sc 88%"}], "optical_modes_by_where_symmetry_allows_them": {"Raman": "3Ag + B1g + 2B2g + 3B3g", "infrared": "2B1u + 2B2u + B3u", "neither Raman nor infrared": "Au"}}, "ground_state": {"method": "r²SCAN", "program": "dft", "energy_above_hull_meV_per_atom": 0, "magnetic_order": "none"}, "notes_on_the_results": {"notes": ["In r²SCAN the crystal has no gap, so any laser would be in resonance.", "A separate calculation of its harmonic spectrum, by frozen waves, found no imaginary mode at its own wavevectors.", "The remaining notes are on the crystal's structure and ground state.", "Learned potentials relaxed some other structures of this formula and put them higher, and DFT didn't calculate them, so one may still be lower."]}, "run_times": {"this_property": ["r²SCAN DFPT Γ-point phonons with their ground state (6 atoms, 864 k-points): 5.2 min on 16 vCPUs (AMD EPYC)."]}}